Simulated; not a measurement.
{"formula": "Sc2NbCo5B2", "space_group": "P4/mbm", "property": "electric field gradients and quadrupole couplings", "method": {"name": "r²SCAN", "program": "dft", "known_error": "In our tests on 74 crystals, none a known magnet or with a U, 83 quadrupole couplings lay typically 10% from the measured ones, but small ones can be far off, and in four salts with nearly degenerate d orbitals Fe's Mössbauer splittings were mostly 1.6 to 3 times too large."}, "notes": ["The gradients are for atoms at rest. Vzz is the tensor's principal value of largest size. A coupling is the size of eQVzz/h, for the isotope's tabulated quadrupole moment Q (Stone, IAEA, INDC(NDS)-0833, 2021). A site's number counts its element's sites in the structure's order.", "The gradients are those of the magnetic state, whose order, uneven filling of the orbitals or slight distortion can give a site a gradient or an asymmetry that the structure's symmetry forbids. Where it makes a site's atoms differ, the largest is given. An NQR line leaves out the hyperfine field of that order, which would split it.", "The remaining notes are on the crystal's structure and ground state.", "r²SCAN puts the magnetic metals Cr, Fe and Co too low in energy beside many of their compounds, so one that has been made can seem unstable, most of all where that element is among its competing phases.", "r²SCAN can give a metal moments that are too large, or that the real one lacks, and can choose the wrong order."], "caution": "Some of these results are doubtful; see the notes after them.", "structure": {"cell": {"a": 8.892, "c": 2.966}, "sites": [["Sc", "4g", 0.1753, 0.6753, 0], ["Nb", "2a", 0, 0, 0], ["Co", "2c", 0, 0.5, 0.5], ["Co", "8j", 0.0686, 0.2255, 0.5], ["B", "4g", 0.3816, 0.8816, 0]], "relaxed_in": "r²SCAN", "starting_structure": "a calculated one from the Alexandria database"}, "values": {"sites": {"Sc": {"Vzz_1e21_V_per_m2": 2.41, "asymmetry": 0.36, "isotope": "45Sc", "quadrupole_coupling_size_MHz": 12.8, "highest_NQR_line_MHz": 2.71}, "Nb": {"Vzz_1e21_V_per_m2": 0.92, "asymmetry": 0.0, "isotope": "93Nb", "quadrupole_coupling_size_MHz": 7.16, "highest_NQR_line_MHz": 1.19}, "Co1": {"Vzz_1e21_V_per_m2": 5.17, "asymmetry": 0.54, "isotope": "59Co", "quadrupole_coupling_size_MHz": 52.5, "highest_NQR_line_MHz": 10.9}, "Co2": {"Vzz_1e21_V_per_m2": 2.29, "asymmetry": 0.64, "isotope": "59Co", "quadrupole_coupling_size_MHz": 23.2, "highest_NQR_line_MHz": 4.76}, "B": {"Vzz_1e21_V_per_m2": -0.15, "asymmetry": 0.53, "Vzz_axis": "along c", "isotope": "11B", "quadrupole_coupling_size_MHz": 0.144, "highest_NQR_line_MHz": 0.075}}}, "ground_state": {"method": "r²SCAN", "program": "dft", "energy_above_hull_meV_per_atom": 52, "magnetic_order": "ferromagnetic", "kind_of_order_is_decided_in_this_method": false}, "notes_on_the_results": {"notes": ["By Löwdin's projections, B's p orbital along the axis of Vzz holds 0.93 electrons, and the two across it 0.97 each on average. These counts move charge from anions to cations, so they compare only between sites with like neighbours, and to about 0.03 electron. In our tests an imbalance of under 0.2 electron followed the gradient poorly.", "At Sc, Nb, Co1 and Co2, a coarser mesh of k-points may change the gradient by up to a quarter, or by 0.04 × 10²¹ V/m² where it is small.", "The remaining notes are on the crystal's structure and ground state.", "The magnetic order is undecided, since the lowest states are too close to rank with confidence."]}, "run_times": {"this_property": ["r²SCAN single point with electric field gradients, 2 runs (20 atoms, spin-polarised): 88 s (352 k-points) and 2.3 min (750 k-points) on 16 vCPUs (AMD EPYC).", "r²SCAN single point (20 atoms, 352 k-points, spin-polarised): 1.7 min on 16 vCPUs (AMD EPYC).", "Together these used 88 vCPU-minutes."]}}